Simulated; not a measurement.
{"material": "ZrIr₃ on AlSb(110)", "family": "metallic compounds on III–V and II–VI semiconductors", "design": {"semiconductor": "AlSb", "face": "(110)", "contact": "ZrIr3"}, "name": "ZrIr₃ on AlSb(110)", "semiconductor": "AlSb", "semiconductor_face": "(110)", "contact": "ZrIr3", "contact_structure": "relaxed from COD 1523584", "contact_space_group": "Pm-3m", "spin": "none, so any magnetic order is left out", "terminating_element": null, "segregated_element": null, "method": "Periodic cells of alternating semiconductor and contact, each with two interfaces and its own orientation of the contact, which takes the strain. The learned potential PET-MAD chose each cell's endings and arrangement. Our DFT code then relaxed all but the semiconductor's middle in r²SCAN (PAW, 480 eV). A barrier joins r²SCAN's Fermi level to the bulk's HSE06 band edges through the electrostatic potential in that middle, with spin–orbit coupling in the valence edge. It and the interface energy are means of the cell's two interfaces. The interface energy is against the bulk semiconductor and the strained contact, whose strain energy is the learned potential's, at the chemical potentials given, which are in the middle of any range that is left free, and against the pure element for any added atoms. That with no reservoir has each cell at the potentials that favour it least, of those that the two crystals allow. A relaxation has settled once its forces are under 0.12 eV/Å and the next step promises under 0.03 eV, or once they are under 0.35 eV/Å and two steps have gained under 0.03 eV.", "check_against_measurements": {"summary": "This method failed its comparison with measurements on such contacts. Against 47 published barriers of cleanly laid contacts on III–V crystals, nearly all pure metals and two on an antimony-covered face, it was 0.30 eV off (root mean square), and 0.19 eV too low on average. The difference between two contacts on one crystal was 0.22 eV off, which is worse than the 0.17 eV of predicting none, though the difference between two semiconductors under one metal did beat that. These compounds, the ordered alloys and interface energies are unchecked. So these values are this method's, and aren't known to be a real contact's.", "properties": {}}, "notes": ["with one cell, the barrier is that of the arrangement found, and another search could give a different one", "every interface is clean and at 0 K; the search lets the outer 3 to 4 Å of each crystal mix, which for a reactive metal can take up most or all of the contact, as that may be only 11 Å thick", "the search is short and can miss the lowest arrangement, and the barriers have no image lowering or band bending", "the k-mesh is shifted to leave out the zone's centre, so states at a band's very edge aren't sampled; a negative barrier means that the Fermi level lies in the band, and its size is rough", "VASP supplied the band edges' small steps from the k-mesh to the true extrema, and the spin–orbit shift"], "electron_barrier_eV": 1.08, "hole_barrier_eV": 0.49, "hse06_band_gap_eV": 1.57, "interface_energy_J_per_m2": 0.51, "interface_energy_with_no_reservoir_J_per_m2": 0.87, "values_are": "means over the cells", "cells_without_a_result": 0, "barrier_standard_error_eV": 0.2, "barrier_standard_error_is": "from the difference between a cell's two interfaces", "chemical_potentials_against_the_elements_eV": {"Al": -0.27, "Sb": -0.27, "Zr": -1.61, "Ir": -0.54}, "cells": [{"contact_face": "(210)", "contact_strains_percent": [4.2, -1.2], "area_angstrom2": 108.0, "formula": "Al57Ir67Sb55Zr25", "electron_barrier_eV": 1.08, "hole_barrier_eV": 0.49, "interface_energy_J_per_m2": 0.51, "rough_electron_barriers_at_the_semiconductors_upper_and_lower_faces_from_the_field_in_its_middle_eV": [0.88, 1.28], "k_mesh": [4, 2, 1], "largest_force_eV_per_angstrom": 0.078, "relaxation_settled": true, "thickest_mixed_layer_angstrom": 1.2, "contact_atoms": 92, "contact_atoms_over_3.6_angstrom_from_the_semiconductors": 52, "structure_from_the_learned_potential": {"lattice_angstrom": [[8.74, 0.0, 0.0], [0.0, 12.361, 0.0], [3.038, 0.445, 43.108]], "species": ["Ir", "Ir", "Ir", "Ir", "Ir", "Ir", "Zr", "Zr", "Zr", "Ir", "Ir", "Ir", "Ir", "Ir", "Ir", "Ir", "Ir", "Ir", "Ir", "Zr", "Ir", "Zr", "Zr", "Ir", "Al", "Al", "Al", "Al", "Al", "Al", "Sb", "Sb", "Sb", "Sb", "Sb", "Al", "Sb", "Al", "Al", "Sb", "Sb", "Al", "Al", "Al", "Sb", "Sb", "Sb", "Al", "Al", "Sb", "Sb", "Sb", "Al", "Sb", "Al", "Al", "Al", "Al", "Al", "Al", "Sb", "Sb", "Sb", "Sb", "Al", "Al", "Al", "Al", "Sb", "Sb", "Sb", "Sb", "Al", "Al", "Al", "Al", "Sb", "Sb", "Sb", "Sb", "Al", "Al", "Al", "Al", "Sb", "Sb", "Sb", "Sb", "Al", "Al", "Al", "Al", "Sb", "Sb", "Sb", "Sb", "Al", "Al", "Al", "Al", "Sb", "Sb", "Sb", "Sb", "Sb", "Al", "Al", "Al", "Sb", "Sb", "Al", "Sb", "Al", "Sb", "Sb", "Sb", "Al", "Al", "Al", "Sb", "Sb", "Al", "Sb", "Al", "Al", "Sb", "Al", "Sb", "Sb", "Zr", "Sb", "Sb", "Al", "Al", "Sb", "Ir", "Al", "Al", "Ir", "Ir", "Ir", "Zr", "Zr", "Zr", "Ir", "Ir", "Ir", "Ir", "Ir", "Ir", "Ir", "Ir", "Ir", "Zr", "Zr", "Zr", "Ir", "Ir", "Ir", "Ir", "Ir", "Ir", "Zr", "Zr", "Zr", "Ir", "Ir", "Ir", "Ir", "Ir", "Ir", "Ir", "Ir", "Ir", "Zr", "Zr", "Zr", "Ir", "Ir", "Ir", "Ir", "Ir", "Ir", "Ir", "Ir", "Ir", "Zr", "Zr", "Zr", "Ir", "Ir", "Ir", "Ir", "Ir", "Ir", "Ir", "Ir", "Ir", "Zr", "Zr", "Zr", "Ir", "Ir", "Ir"], "cartesian_positions_angstrom": [[7.728, 3.907, -17.898], [7.71, 8.03, -17.888], [3.366, 5.949, -17.849], [7.726, 12.139, -17.879], [3.366, 10.094, -17.818], [3.364, 1.841, -17.751], [1.603, 8.027, -17.04], [1.602, 3.851, -16.979], [1.623, 12.192, -16.959], [6.023, 1.83, -16.959], [6.027, 10.074, -16.956], [6.003, 5.976, -16.959], [8.563, 5.988, -16.249], [8.586, 10.089, -16.252], [8.589, 1.836, -16.198], [4.27, 8.009, -16.046], [4.282, 3.903, -15.996], [4.33, 12.129, -15.971], [2.401, 5.928, -15.318], [6.956, 3.901, -15.346], [2.416, 10.085, -15.239], [7.078, 12.137, -15.266], [7.052, 8.042, -15.251], [2.467, 1.895, -15.004], [4.833, 10.023, -14.729], [4.904, 1.799, -14.673], [4.85, 6.028, -14.681], [2.661, 8.003, -14.032], [2.841, 12.042, -13.965], [0.277, 2.398, -13.887], [0.311, 5.309, -13.786], [0.267, 10.096, -13.675], [3.148, 4.097, -13.546], [6.616, 1.873, -12.484], [6.509, 7.973, -12.106], [8.481, 12.242, -12.057], [2.037, 1.301, -12.034], [4.541, 6.097, -11.895], [-0.006, 6.579, -11.521], [2.407, 7.657, -11.455], [4.382, 11.144, -10.083], [6.583, 2.963, -9.903], [2.227, 3.069, -9.843], [6.38, 9.422, -9.817], [8.732, 4.56, -9.788], [8.664, 10.831, -9.779], [4.464, 4.532, -9.757], [2.325, 9.562, -9.652], [4.378, 12.294, -7.712], [6.545, 7.748, -7.699], [6.546, 1.516, -7.652], [2.206, 1.528, -7.652], [8.734, 6.186, -7.634], [2.185, 7.753, -7.642], [4.374, 6.19, -7.627], [8.735, 0.023, -7.622], [2.185, 3.09, -5.463], [2.185, 9.27, -5.463], [6.555, 3.09, -5.463], [6.555, 9.27, -5.463], [0.0, 10.816, -5.463], [0.0, 4.635, -5.463], [4.37, 10.816, -5.463], [4.37, 4.635, -5.463], [4.37, 6.18, -3.278], [4.37, 0.0, -3.278], [0.0, 6.18, -3.278], [0.0, 0.0, -3.278], [2.185, 1.545, -3.278], [2.185, 7.725, -3.278], [6.555, 1.545, -3.278], [6.555, 7.725, -3.278], [6.555, 9.27, -1.092], [6.555, 3.09, -1.092], [2.185, 9.27, -1.092], [2.185, 3.09, -1.092], [4.37, 4.635, -1.092], [4.37, 10.816, -1.092], [0.0, 4.635, -1.092], [0.0, 10.816, -1.092], [0.0, 0.0, 1.092], [0.0, 6.18, 1.092], [4.37, 0.0, 1.092], [4.37, 6.18, 1.092], [6.555, 7.725, 1.092], [6.555, 1.545, 1.092], [2.185, 7.725, 1.092], [2.185, 1.545, 1.092], [2.185, 3.09, 3.278], [2.185, 9.27, 3.278], [6.555, 3.09, 3.278], [6.555, 9.27, 3.278], [0.0, 10.816, 3.278], [0.0, 4.635, 3.278], [4.37, 10.816, 3.278], [4.37, 4.635, 3.278], [4.37, 6.18, 5.463], [4.37, 0.0, 5.463], [0.0, 6.18, 5.463], [0.0, 0.0, 5.463], [2.185, 1.545, 5.463], [2.185, 7.725, 5.463], [6.555, 1.545, 5.463], [6.555, 7.725, 5.463], [4.372, 10.758, 7.568], [2.14, 9.279, 7.599], [6.611, 3.127, 7.602], [2.159, 3.113, 7.633], [4.384, 4.633, 7.662], [8.703, 10.799, 7.701], [6.554, 9.217, 7.693], [0.012, 4.699, 7.704], [4.471, 0.142, 9.542], [2.145, 1.417, 9.74], [6.699, 1.548, 9.751], [2.109, 7.722, 9.758], [4.339, 6.275, 9.782], [8.681, 6.162, 9.968], [0.005, 12.212, 9.986], [6.554, 7.77, 9.993], [4.535, 11.005, 11.646], [2.271, 9.56, 11.647], [4.253, 4.467, 11.726], [6.566, 3.151, 11.859], [2.07, 2.971, 11.865], [0.046, 4.693, 12.252], [6.469, 9.085, 12.392], [0.038, 10.852, 12.479], [3.129, 8.409, 13.893], [3.285, 0.205, 13.923], [6.061, 6.075, 14.004], [5.952, 1.669, 14.026], [5.803, 11.044, 14.224], [3.681, 4.372, 14.378], [1.312, 2.314, 14.619], [5.624, 8.542, 14.641], [1.424, 6.301, 15.111], [1.359, 10.571, 15.113], [3.779, 10.513, 15.539], [3.86, 6.481, 15.561], [3.852, 2.251, 15.586], [7.995, 4.297, 15.644], [8.039, 0.255, 15.701], [8.077, 8.454, 15.71], [1.986, 8.457, 16.369], [2.018, 4.288, 16.38], [2.017, 0.257, 16.391], [6.423, 10.504, 16.54], [6.426, 2.294, 16.563], [6.424, 6.448, 16.595], [0.247, 6.363, 17.324], [0.243, 10.533, 17.347], [0.278, 2.286, 17.383], [4.67, 0.193, 17.338], [4.668, 4.365, 17.378], [4.646, 8.484, 17.432], [2.895, 6.39, 18.185], [2.918, 2.269, 18.188], [2.891, 10.544, 18.193], [7.28, 4.353, 18.236], [7.28, 0.222, 18.251], [7.297, 8.46, 18.268], [1.171, 8.461, 19.104], [1.167, 0.228, 19.13], [1.177, 4.341, 19.114], [5.506, 6.406, 19.143], [5.522, 10.528, 19.126], [5.516, 2.283, 19.124], [3.771, 8.467, 19.988], [3.792, 0.224, 19.949], [3.788, 4.343, 19.961], [8.151, 6.391, 19.995], [8.149, 10.527, 19.998], [8.15, 2.286, 19.995], [6.403, 8.469, 20.884], [6.399, 0.239, 20.897], [6.402, 4.334, 20.89], [2.028, 6.404, 20.852], [2.028, 10.525, 20.857], [2.034, 2.283, 20.86], [0.286, 8.466, 21.735], [0.283, 0.231, 21.749], [0.285, 4.343, 21.743], [4.661, 6.402, 21.739], [4.663, 10.528, 21.73], [4.658, 2.283, 21.74], [2.907, 8.469, 22.603], [2.914, 0.221, 22.584], [2.911, 4.353, 22.583], [7.287, 6.4, 22.612], [7.284, 10.533, 22.62], [7.281, 2.285, 22.647], [5.531, 8.469, 23.5], [5.525, 0.23, 23.533], [5.523, 4.342, 23.527], [1.16, 6.404, 23.488], [1.163, 10.528, 23.484], [1.173, 2.281, 23.495], [8.135, 8.476, 24.359], [8.137, 0.227, 24.382], [8.139, 4.344, 24.376], [3.802, 6.396, 24.343], [3.812, 10.543, 24.339], [3.806, 2.285, 24.339]]}, "structure_relaxed_in_r2scan": {"lattice_angstrom": [[8.74, 0.0, 0.0], [0.0, 12.361, 0.0], [3.029, 0.45, 43.104]], "species": ["Ir", "Ir", "Ir", "Ir", "Ir", "Ir", "Zr", "Zr", "Zr", "Ir", "Ir", "Ir", "Ir", "Ir", "Ir", "Ir", "Ir", "Ir", "Ir", "Zr", "Ir", "Zr", "Zr", "Ir", "Al", "Al", "Al", "Al", "Al", "Al", "Sb", "Sb", "Sb", "Sb", "Sb", "Al", "Sb", "Al", "Al", "Sb", "Sb", "Al", "Al", "Al", "Sb", "Sb", "Sb", "Al", "Al", "Sb", "Sb", "Sb", "Al", "Sb", "Al", "Al", "Al", "Al", "Al", "Al", "Sb", "Sb", "Sb", "Sb", "Al", "Al", "Al", "Al", "Sb", "Sb", "Sb", "Sb", "Al", "Al", "Al", "Al", "Sb", "Sb", "Sb", "Sb", "Al", "Al", "Al", "Al", "Sb", "Sb", "Sb", "Sb", "Al", "Al", "Al", "Al", "Sb", "Sb", "Sb", "Sb", "Al", "Al", "Al", "Al", "Sb", "Sb", "Sb", "Sb", "Sb", "Al", "Al", "Al", "Sb", "Sb", "Al", "Sb", "Al", "Sb", "Sb", "Sb", "Al", "Al", "Al", "Sb", "Sb", "Al", "Sb", "Al", "Al", "Sb", "Al", "Sb", "Sb", "Zr", "Sb", "Sb", "Al", "Al", "Sb", "Ir", "Al", "Al", "Ir", "Ir", "Ir", "Zr", "Zr", "Zr", "Ir", "Ir", "Ir", "Ir", "Ir", "Ir", "Ir", "Ir", "Ir", "Zr", "Zr", "Zr", "Ir", "Ir", "Ir", "Ir", "Ir", "Ir", "Zr", "Zr", "Zr", "Ir", "Ir", "Ir", "Ir", "Ir", "Ir", "Ir", "Ir", "Ir", "Zr", "Zr", "Zr", "Ir", "Ir", "Ir", "Ir", "Ir", "Ir", "Ir", "Ir", "Ir", "Zr", "Zr", "Zr", "Ir", "Ir", "Ir", "Ir", "Ir", "Ir", "Ir", "Ir", "Ir", "Zr", "Zr", "Zr", "Ir", "Ir", "Ir"], "cartesian_positions_angstrom": [[7.742, 3.897, -17.873], [7.729, 8.025, -17.866], [3.372, 5.94, -17.846], [7.736, 12.14, -17.863], [3.374, 10.092, -17.832], [3.364, 1.83, -17.775], [1.627, 8.023, -17.053], [1.62, 3.844, -17.026], [1.633, 12.184, -16.988], [6.024, 1.827, -16.956], [6.036, 10.075, -16.914], [6.004, 5.978, -16.927], [8.569, 5.987, -16.243], [8.592, 10.089, -16.253], [8.598, 1.834, -16.18], [4.274, 8.007, -16.049], [4.27, 3.891, -15.996], [4.329, 12.136, -16.025], [2.37, 5.926, -15.331], [6.953, 3.87, -15.343], [2.406, 10.088, -15.257], [7.097, 12.171, -15.277], [7.039, 8.031, -15.252], [2.452, 1.901, -15.042], [4.801, 10.035, -14.748], [4.888, 1.787, -14.692], [4.819, 6.014, -14.692], [2.656, 8.0, -14.07], [2.852, 12.058, -14.017], [0.289, 2.423, -13.862], [0.302, 5.283, -13.775], [0.256, 10.065, -13.684], [3.14, 4.106, -13.525], [6.61, 1.865, -12.488], [6.509, 8.007, -12.082], [8.463, 12.236, -12.081], [2.049, 1.248, -12.024], [4.555, 6.098, -11.902], [-0.038, 6.576, -11.521], [2.379, 7.641, -11.492], [4.393, 11.132, -10.066], [6.585, 2.959, -9.897], [2.235, 3.076, -9.874], [6.385, 9.414, -9.781], [8.727, 4.562, -9.782], [8.667, 10.841, -9.792], [4.473, 4.542, -9.758], [2.323, 9.548, -9.678], [4.377, 12.304, -7.705], [6.551, 7.737, -7.674], [6.545, 1.517, -7.64], [2.207, 1.54, -7.661], [8.742, 6.184, -7.632], [2.185, 7.76, -7.644], [4.374, 6.192, -7.628], [8.739, 0.029, -7.63], [2.185, 3.09, -5.463], [2.185, 9.27, -5.463], [6.555, 3.09, -5.463], [6.555, 9.27, -5.463], [0.0, 10.816, -5.463], [0.0, 4.635, -5.463], [4.37, 10.816, -5.463], [4.37, 4.635, -5.463], [4.37, 6.18, -3.278], [4.37, 0.0, -3.278], [0.0, 6.18, -3.278], [0.0, 0.0, -3.278], [2.185, 1.545, -3.278], [2.185, 7.725, -3.278], [6.555, 1.545, -3.278], [6.555, 7.725, -3.278], [6.555, 9.27, -1.092], [6.555, 3.09, -1.092], [2.185, 9.27, -1.092], [2.185, 3.09, -1.092], [4.37, 4.635, -1.092], [4.37, 10.816, -1.092], [0.0, 4.635, -1.092], [0.0, 10.816, -1.092], [0.0, 0.0, 1.092], [0.0, 6.18, 1.092], [4.37, 0.0, 1.092], [4.37, 6.18, 1.092], [6.555, 7.725, 1.092], [6.555, 1.545, 1.092], [2.185, 7.725, 1.092], [2.185, 1.545, 1.092], [2.185, 3.09, 3.278], [2.185, 9.27, 3.278], [6.555, 3.09, 3.278], [6.555, 9.27, 3.278], [0.0, 10.816, 3.278], [0.0, 4.635, 3.278], [4.37, 10.816, 3.278], [4.37, 4.635, 3.278], [4.37, 6.18, 5.463], [4.37, 0.0, 5.463], [0.0, 6.18, 5.463], [0.0, 0.0, 5.463], [2.185, 1.545, 5.463], [2.185, 7.725, 5.463], [6.555, 1.545, 5.463], [6.555, 7.725, 5.463], [4.365, 10.776, 7.576], [2.146, 9.276, 7.607], [6.598, 3.121, 7.61], [2.148, 3.122, 7.633], [4.376, 4.64, 7.665], [8.692, 10.779, 7.675], [6.537, 9.21, 7.705], [-0.006, 4.696, 7.684], [4.438, 0.144, 9.581], [2.099, 1.411, 9.71], [6.678, 1.546, 9.757], [2.104, 7.711, 9.756], [4.325, 6.239, 9.829], [8.66, 6.167, 9.938], [-0.017, 12.192, 9.958], [6.524, 7.77, 10.009], [4.483, 10.975, 11.664], [2.233, 9.518, 11.669], [4.182, 4.382, 11.736], [6.542, 3.153, 11.863], [1.948, 2.976, 11.821], [-0.001, 4.742, 12.221], [6.444, 9.105, 12.407], [0.024, 10.865, 12.436], [3.143, 8.421, 13.926], [3.33, 0.148, 13.956], [6.097, 6.129, 14.024], [5.952, 1.634, 14.024], [5.846, 11.067, 14.25], [3.732, 4.399, 14.418], [1.351, 2.312, 14.645], [5.637, 8.582, 14.677], [1.471, 6.308, 15.161], [1.386, 10.573, 15.159], [3.813, 10.53, 15.556], [3.892, 6.49, 15.591], [3.883, 2.255, 15.609], [7.998, 4.307, 15.672], [8.052, 0.245, 15.708], [8.099, 8.471, 15.752], [2.01, 8.463, 16.394], [2.04, 4.285, 16.385], [2.038, 0.264, 16.414], [6.448, 10.523, 16.551], [6.414, 2.304, 16.561], [6.448, 6.444, 16.607], [0.264, 6.366, 17.32], [0.258, 10.55, 17.359], [0.298, 2.29, 17.354], [4.672, 0.198, 17.408], [4.676, 4.379, 17.415], [4.673, 8.489, 17.457], [2.911, 6.4, 18.199], [2.924, 2.281, 18.198], [2.908, 10.549, 18.204], [7.291, 4.352, 18.226], [7.293, 0.23, 18.229], [7.299, 8.463, 18.27], [1.173, 8.463, 19.125], [1.172, 0.232, 19.142], [1.181, 4.349, 19.124], [5.518, 6.418, 19.157], [5.531, 10.529, 19.156], [5.53, 2.286, 19.146], [3.781, 8.466, 20.0], [3.786, 0.228, 19.982], [3.789, 4.35, 19.983], [8.158, 6.398, 20.007], [8.156, 10.526, 20.012], [8.157, 2.292, 19.996], [6.412, 8.466, 20.897], [6.411, 0.235, 20.884], [6.409, 4.346, 20.884], [2.037, 6.406, 20.862], [2.04, 10.527, 20.87], [2.041, 2.291, 20.863], [0.288, 8.469, 21.744], [0.29, 0.235, 21.744], [0.292, 4.346, 21.748], [4.659, 6.41, 21.744], [4.661, 10.532, 21.735], [4.666, 2.288, 21.743], [2.912, 8.47, 22.61], [2.918, 0.226, 22.598], [2.914, 4.349, 22.598], [7.292, 6.401, 22.617], [7.288, 10.534, 22.62], [7.287, 2.285, 22.626], [5.535, 8.469, 23.488], [5.536, 0.232, 23.502], [5.534, 4.346, 23.5], [1.161, 6.403, 23.487], [1.163, 10.535, 23.482], [1.177, 2.286, 23.485], [8.146, 8.477, 24.371], [8.151, 0.227, 24.365], [8.15, 4.341, 24.38], [3.796, 6.396, 24.332], [3.806, 10.542, 24.334], [3.802, 2.292, 24.327]]}}], "notes_on_the_results": {"notes": ["the search could add or remove atoms at the chemical potentials given, as if from a reservoir, and the interface energy includes what that gained; had the two crystals been their only source, with pure elements left over, the same cells would give 0.87 J/m², or less if those elements reacted in turn"]}, "run_times": ["structure search with the learned potential PET-MAD, 2 runs (137 to 204 atoms): 1,451 to 1,510 s each on 16 vCPUs (AMD EPYC).", "r²SCAN relaxation in our DFT code (204 atoms): 231 s on 60 vCPUs (Intel Xeon).", "r²SCAN single point in our DFT code (204 atoms): 506 s on 60 vCPUs (AMD EPYC)."]}